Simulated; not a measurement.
{"formula": "La4PtSn", "space_group": "P2_1/m", "property": "electric field gradients and quadrupole couplings", "method": {"name": "r²SCAN", "program": "dft", "known_error": "These runs use the DFT code's usual PAW data, as the ground state did."}, "notes": ["The gradients are for atoms at rest. Vzz is the tensor's principal value of largest size. A coupling is the size of eQVzz/h, for the isotope's tabulated quadrupole moment Q (Stone, IAEA, INDC(NDS)-0833, 2021). A site's number counts its element's sites in the structure's order.", "Spin–orbit coupling is left out, which can move the gradients at and beside Pt and Sn. In our tests it moved some heavy elements' by next to nothing, and Bi's in Bi₂Se₃ by over half.", "At La1, La2, La3 and Sn, a coarser mesh of k-points may change the gradient by up to a quarter, or by 0.04 × 10²¹ V/m² where it is small.", "We haven't compared a gradient at Pt with measurement, so the known error doesn't cover it.", "The gradients are those of the magnetic state, whose order, uneven filling of the orbitals or slight distortion can give a site a gradient or an asymmetry that the structure's symmetry forbids. Where it makes a site's atoms differ, the largest is given. An NQR line leaves out the hyperfine field of that order, which would split it."], "caution": "The crystal's structure or ground state is in some doubt; see the notes after the results.", "values": {"sites": {"La1": {"Vzz_1e21_V_per_m2": -12.2, "asymmetry": 0.53, "isotope": "139La", "quadrupole_coupling_size_MHz": 60.9, "highest_NQR_line_MHz": 12.7}, "La2": {"Vzz_1e21_V_per_m2": -6.13, "asymmetry": 0.73, "isotope": "139La", "quadrupole_coupling_size_MHz": 30.6, "highest_NQR_line_MHz": 6.17}, "La3": {"Vzz_1e21_V_per_m2": -11.5, "asymmetry": 0.74, "isotope": "139La", "quadrupole_coupling_size_MHz": 57.4, "highest_NQR_line_MHz": 11.6}, "Pt": {"Vzz_1e21_V_per_m2": 22.8, "asymmetry": 0.26, "Vzz_axis": "at 47° to its shortest bond (to La)"}, "Sn": {"Vzz_1e21_V_per_m2": -9.07, "asymmetry": 0.64}}}, "structure": {"cell": {"a": 6.595, "b": 7.212, "c": 8.438, "beta": 94.4}, "sites": [["La", "2e", 0.102, 0.25, 0.0681], ["La", "2e", 0.8535, 0.25, 0.6233], ["La", "4f", 0.3964, 0.5045, 0.7744], ["Pt", "2e", 0.6777, 0.25, 0.9441], ["Sn", "2e", 0.2887, 0.25, 0.4435]], "relaxed_in": "r²SCAN", "starting_structure": "a calculated one from the Alexandria database"}, "ground_state": {"method": "r²SCAN", "program": "dft", "energy_above_hull_meV_per_atom": 71, "magnetic_order": "antiferromagnetic"}, "notes_on_the_results": {"notes": ["By Löwdin's projections in the DFT code, Pt's d orbitals hold 8.88 electrons, and dxy + dx²−y² − (dxz + dyz)/2 − dz² is +0.06, with z along the axis of Vzz. These counts move charge from anions to cations, so they compare only between sites with like neighbours, and to about 0.03 electron. A positive imbalance makes Vzz more positive, but uneven p orbitals, which aren't counted, often outweigh it.", "The gradient at Pt is what is left of large parts that cancel.", "The remaining notes are on the crystal's structure and ground state.", "The crystal's relaxation moved far from the starting structure.", "DFT often gives a metal weak moments that the real one lacks, so this one's may not be real."]}, "run_times": {"this_property": ["r²SCAN single point with electric field gradients (12 atoms, 480 k-points, spin-polarised): 6.5 min on 16 vCPUs (Intel Xeon).", "r²SCAN single point with electric field gradients on a coarser k-mesh as a check (12 atoms, 240 k-points, spin-polarised): 5.3 min on 16 vCPUs (Intel Xeon).", "r²SCAN single point, 2 runs (12 atoms, 240 k-points, spin-polarised): 4.0 to 4.8 min each on 16 vCPUs (AMD EPYC).", "Together these used 5.5 vCPU-hours."]}}